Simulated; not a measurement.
{"formula": "Y2MnFeCl2", "space_group": "P3m1", "property": "Bader charges", "method": {"name": "r²SCAN+rVV10, with Bader's analysis of the density", "program": "our DFT code", "known_error": "In our tests on over 100 crystals, our DFT code's and VASP's mean charges of an element differed by 0.01 e in the median, and by about 0.3 e at most, in perchlorates, where our DFT code's match a calculation with all the electrons."}, "notes": ["A Bader charge is not an oxidation state: in a salt it's usually smaller, and in an alloy it also counts how the atoms share the space.", "Our own script averages the atoms' charges, and gives any maximum of the density on a bond between two like atoms of a non-metal or metalloid to those atoms.", "Electrons between the atoms, as in an electride, count as an atom's unless the density has a maximum there.", "The remaining notes are on the crystal's structure and ground state.", "Without a U, r²SCAN+rVV10 can turn an insulating oxide or halide with moments into a metal.", "r²SCAN+rVV10 can give a metal moments that are too large, or that the real one lacks, and can choose the wrong order."], "caution": "The crystal's structure or ground state is in some doubt; see the notes after the results.", "structure": {"cell": {"a": 3.829, "c": 10.565}, "sites": [["Y", "1a", 0, 0, 0], ["Y", "1a", 0, 0, 0.3995], ["Mn", "1b", "1/3", "2/3", 0.1899], ["Fe", "1c", "2/3", "1/3", 0.2148], ["Cl", "1b", "1/3", "2/3", 0.5609], ["Cl", "1c", "2/3", "1/3", 0.8394]], "relaxed_in": "r²SCAN+rVV10", "starting_structure": "a calculated one from the Open Quantum Materials Database"}, "values": {"mean_charges_e": {"Y": 1.78, "Mn": -0.78, "Fe": -1.19, "Cl": -0.79}, "mean_basin_volumes_Å3": {"Y": 15.6, "Mn": 19.8, "Fe": 20.8, "Cl": 31.1}}, "ground_state": {"method": "r²SCAN+rVV10", "program": "our DFT code", "energy_above_hull_meV_per_atom": 88, "magnetic_order": "ferrimagnetic", "kind_of_order_is_decided_in_this_method": false}, "notes_on_the_results": {"notes": ["The remaining notes are on the crystal's structure and ground state.", "The magnetic order is undecided, since the lowest states are too close to rank with confidence."]}, "run_times": {"this_property": ["Our DFT code, r²SCAN+rVV10 single point with Bader charges (6 atoms, 882 k-points, spin-polarised): 59 s on 16 vCPUs (Intel Xeon)."]}}